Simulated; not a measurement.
{"formula": "ZnPo", "space_group": "F-43m", "property": "refractive index and optical absorption", "method": {"name": "r²SCAN+rVV10 by independent particles, moved to HSE06's gap, without excitons, local fields, phonons or spin–orbit coupling", "program": "dft", "known_error": "In our test on PbTe, whose gap spin–orbit coupling nearly closes, this method falsely made it a solar cell of 28% efficiency."}, "notes": ["The onsets share the error of HSE06's gap. We have no test against measurement on compounds of Po or At, and in our tests on 56 of Tl, Pb or Bi, HSE06 without spin–orbit coupling missed the measured gap by 0.5 eV on average, and was usually too wide.", "The remaining notes are on the crystal's structure and ground state.", "Nearly all the compounds of Po from which the hull is built are copies of like elements' compounds, so a missing competing phase is likelier than usual.", "Without spin–orbit coupling, the gap in r²SCAN+rVV10 of a compound of Pb, Bi or Po can be far wider than the real one, as it is in PbTe and Bi₂Te₃.", "With spin–orbit coupling a gap in r²SCAN+rVV10 is usually too narrow, so it needn't be nearer the real one than the gap without."], "caution": "Some of these results are doubtful; see the notes after them.", "structure": {"cell": {"a": 6.288}, "sites": [["Zn", "4a", 0, 0, 0], ["Po", "4c", 0.25, 0.25, 0.25]], "relaxed_in": "r²SCAN+rVV10", "starting_structure": "a measured one from the Crystallography Open Database"}, "values": {"refractive_index_at_long_wavelengths": 3.31, "electronic_permittivity": 11.0, "refractive_index_at_589_nm": 3.62, "abbe_number": null, "onset_of_direct_absorption_at_1_per_μm_eV": 0.59, "onset_above_band_gap_eV": 0.05, "onset_of_direct_absorption_at_10_per_μm_eV": 2.16, "direct_absorption_at_589_nm_per_μm": 9.2, "efficiency_of_an_ideal_solar_cell_0.5_μm_thick_by_direct_absorption_percent": 15.4}, "ground_state": {"method": "r²SCAN+rVV10", "program": "dft", "energy_above_hull_meV_per_atom": 0, "magnetic_order": "none"}, "notes_on_the_results": {"notes": ["Spin–orbit coupling takes much of HSE06's gap, so this spectrum, which lacks it, may be far from the real one.", "Every transition is moved up by 0.37 eV, which makes the least direct gap 0.54 eV, as in HSE06. That is also its band gap.", "The transition across r²SCAN+rVV10's least direct gap, at Γ, is allowed: its Kane energy 2|p|²/m is 16.33 eV, as a mean over polarisations. That is summed over the 3 transitions within about 0.03 eV of the lowest.", "Up to 8 eV, the mean ε₂, smoothed, has peaks of 12 at 2.8 eV, 24 at 4.8 eV and 9.2 at 6.3 eV.", "Light of 589 nm lies above the direct gap, so the index there is the real part of a complex one, which we haven't tested and which can change fast with the wavelength. The index rises by 0.6712 from 656 to 486 nm, for an Abbe number of 3.9, which doesn't count, since the crystal absorbs at or near those wavelengths.", "Sunlight (AM1.5G) offers 65.5 mA/cm² above the band gap of 0.54 eV, of which a film 500 nm thick on a mirror, with no reflection at its front, absorbs 61.6. With only the radiative loss of a perfect absorber with that gap, a film's efficiency would be 15.4%. That is as uncertain as the absorption near the edge.", "The shift exceeds the gap that it corrects, so the strength of the absorption near the edge is uncertain.", "Spin–orbit coupling, which is left out, leaves little or no band gap, and may move the onsets too. The absorption at 589 nm could then be much stronger. A solar cell's efficiency could be far from this one."]}, "run_times": {"this_property": ["HSE06 single point (2 atoms, 6×6×6 k-mesh): 7 s on 16 vCPUs (AMD EPYC).", "HSE06 single point with band energies (2 atoms, 6×6×6 k-mesh, bands at 2 k-points): 9 s on 16 vCPUs (AMD EPYC).", "r²SCAN+rVV10 single point with independent-particle optics, 2 runs (2 atoms, 8×8×8 k-mesh): 5 s (1 k-point for the optics, 4 empty bands) and 16 s (12 empty bands) on 4 vCPUs (AMD EPYC).", "Together these used 5.7 vCPU-minutes."]}}